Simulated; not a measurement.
{"formula": "ScRh6P4", "space_group": "P-6", "property": "surface energy and work function", "of": {"face": "(1 0 -1 0)", "terminations": ["half a plane of Rh, with Rh at 0.23 Å and P at 1.41 Å beneath it as cut", "half a plane of Rh, with Rh at 0.46 Å and P at 1.24 Å beneath it as cut"]}, "method": {"name": "r²SCAN on a slab", "program": "dft", "known_error": "In our r²SCAN tests, work functions were 0.2 eV too low on average and up to 0.7 (37 faces of 16 crystals), and five elements' mean surface energies within 21% of measurement; compounds' are untested."}, "notes": ["The surface stress is rough: in our test on one face of a metal, it went from 0.8 to 1.9 N/m with the mesh and the thickness.", "The cut leaves half of one plane on each side, and a face that ends in a whole plane can have very different values.", "The cut breaks 31.3 Rh–Rh (2.80 to 2.90 Å), 25.4 Rh–P (2.32 to 2.74 Å) and 2.0 Sc–Rh (3.23 Å) bonds per nm², for the two new faces together.", "The slab's two sides differ, so its energy and stress are their means, and any pair of numbers is in the order of the terminations.", "The slab is bare and stoichiometric. A learned potential (PET-OMat) chose its cut and starting positions, from which r²SCAN relaxed it, with its middle held. A reconstruction may have been missed, and no other thickness was tried."], "caution": "The crystal's structure or ground state is in some doubt; see the notes after the results.", "values": {"mean_surface_energy_J_per_m2": 1.55, "work_function_eV": [4.35, 4.71], "mean_tensile_surface_stress_averaged_over_directions_N_per_m": 0.5, "outer_atoms_move_out_from_slab_middle_A": [{"Rh": -0.45}, {"Rh": -0.79}]}, "structure": {"cell": {"a": 6.949, "c": 3.683}, "sites": [["Sc", "1a", 0, 0, 0], ["Rh", "3j", 0.4947, 0.066, 0], ["Rh", "3k", 0.1738, 0.7842, 0.5], ["P", "1c", "1/3", "2/3", 0], ["P", "3k", 0.3649, 0.1703, 0.5]], "relaxed_in": "r²SCAN", "starting_structure": "a calculated one from the Materials Project", "slab": {"atoms": 44, "thickness_A": 12.0, "surface_cell": {"a": 6.95, "b": 7.37, "gamma": 90.0}}}, "ground_state": {"method": "r²SCAN", "program": "dft", "energy_above_hull_meV_per_atom": 46, "magnetic_order": "none"}, "notes_on_the_results": {"notes": ["Another cut of this face gives 1.57 J/m², as the mean of its two sides.", "The remaining notes are on the crystal's structure and ground state.", "Learned potentials relaxed some other structures of this formula and put them higher, and DFT didn't calculate them, so one may still be lower."]}, "run_times": {"this_property": ["The learned potential PET-OMat, first guess at the structure, which DFT may not use (11 atoms): 8 s on 4 vCPUs (Intel Xeon).", "The learned potential PET-OMat, screening and relaxations of candidate slabs, 3 runs (at most 112 atoms): from 28 s (1 face) to 4.8 min (12 faces) on 16 vCPUs (AMD EPYC), summing to 6.3 min.", "r²SCAN relaxation in a fixed cell, 3 runs (cell with vacuum): from 53 s (33 atoms, 36 k-points, 7 steps) to 2.0 min (55 atoms, 24 k-points, 7 steps) on 16 vCPUs (Intel Xeon), summing to 4.3 min.", "r²SCAN relaxation in a fixed cell (22 atoms, 60 k-points, cell with vacuum, 7 steps): 3.3 min on 4 vCPUs (Intel Xeon 6975P-C).", "r²SCAN single point, 5 runs: from 11 s (11 atoms, 1,152 k-points) to 4.4 min (55 atoms, 48 k-points, cell with vacuum) on 16 vCPUs, summing to 7.8 min.", "r²SCAN single point, 3 runs: from 1.8 min (11 atoms, 1,320 k-points) to 4.9 min (11 atoms, 1,344 k-points) on 4 vCPUs (Intel Xeon), summing to 8.8 min.", "Together these used 5.7 vCPU-hours.", "These runs were for 4 cuts of its faces together."]}}